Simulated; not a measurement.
{"formula": "InGaS2", "space_group": "I4/mcm", "property": "optical response and colour of a metal", "method": {"name": "r²SCAN", "program": "dft", "known_error": "In our tests on 21 metals, its reflectance near 633 nm missed the measured one by 4 percentage points in the median, but by 19 to 28 in copper, TiN and AuAl₂, and in an earlier test by 38 in VN."}, "notes": ["The spectrum is that of independent particles, without local fields or spin–orbit coupling. The free electrons' damping isn't calculated, but taken as 0.1 eV. The transitions between bands are smeared by 0.1 eV, and their lifetimes, which would smooth peaks and dips, are left out.", "A reflectance is a flat surface's at normal incidence, and the colour is that of its mirror reflection in daylight. They and ε are means over polarisations. The film is free-standing and has that mean ε, and the sunlight is AM1.5G. The sphere is far smaller than the wavelength, and a value for a range is a mean over photon energy. The dip is the lowest clear local minimum from 390 to 750 nm, and its place is only rough."], "caution": "Some of these results are doubtful; see the notes after them.", "structure": {"cell": {"a": 7.892, "c": 5.907}, "sites": [["In", "4c", 0, 0, 0], ["Ga", "4b", 0, 0.5, 0.25], ["S", "8h", 0.156, 0.656, 0]], "relaxed_in": "r²SCAN", "starting_structure": "a calculated one from the Alexandria database"}, "values": {"unscreened_plasma_energy_of_free_electrons_eV": null, "polarisation_of_plasmon_and_onset": "none, as they are those of the mean ε", "lowest_plasmon_eV": null, "interband_onset_eV": 0.38, "reflectance_percent": {"450 nm": 28, "550 nm": 26, "633 nm": 27, "650 nm": 28}, "permittivity_at_633_nm": {"ε1": 6.3, "ε2": 2.6}, "dip_in_reflectance": {"wavelength_nm": 530, "reflectance_percent": 26}, "interband_ε2": {"0.5 eV": 8.0, "0.75 eV": 14, "1 eV": 8.6, "1.25 eV": 5.3, "1.5 eV": 3.8, "2 eV": 2.5, "3 eV": 3.8, "5 eV": 12}, "colour_CIELAB": {"L*": 59, "a*": 2, "b*": -2, "C*": 3}, "sunlight_absorbed_by_an_opaque_piece_percent": 70, "daylight_through_a_10_nm_film_percent": 72, "width_of_hyperbolic_range_eV": 0.0, "absorption_of_a_small_sphere_in_water_um2_per_um3": {"400 to 700 nm": 8.6, "700 to 1350 nm": 4.0}, "mean_interband_ε2_from_800_to_2500_nm": 8.6}, "ground_state": {"method": "r²SCAN", "program": "dft", "energy_above_hull_meV_per_atom": 19, "magnetic_order": "none"}, "notes_on_the_results": {"notes": ["In this method it is a semimetal, whose few free carriers depend on how the Fermi level is smeared. Their plasma energy comes out about 0.7 eV (0.5 across c and 1.0 along c), which is too rough to count as a value, and the plasmon gets none either.", "Up to 8 eV, the mean ε₂ of the transitions between bands has local peaks of 14 at 0.7 eV, 6.6 at 3.5 eV and 13 at 5.2 eV. It first reaches 1 at 0.38 eV.", "At 633 nm, depending on the polarisation, it reflects 25% across c and 32% along c, a contrast of 7 points.", "The absorption of a small sphere of it in water has no strong, clear peak between 0.5 and 5 eV, but rises to 22 μm² per μm³ by 5 eV. The sphere's plasmon needs ε₁ near −3.5 and a small ε₂.", "From 5.38 eV to 6.38 eV, ε₁ is negative for one polarisation and positive for another, and that is the widest of several such stretches. But to count as hyperbolic it has to be larger in size than ε₂ in both, and no such range is 0.05 eV wide. Within that stretch it comes nearest at 5.84 eV, where ε is −1.7 + 8.5i across c and 2.0 + 8.5i along c."]}, "run_times": {"this_property": ["r²SCAN single point with independent-particle optics (8 atoms, 320 k-points, 52 empty bands): 6.7 min on 4 vCPUs (AMD EPYC)."]}}